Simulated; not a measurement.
{"formula": "Y4C2Sb", "space_group": "Cmcm", "property": "plasma frequency and Fermi velocity", "method": {"name": "r²SCAN", "program": "The DFT code and BoltzTraP2 26.3.1", "known_error": "In our tests on 28 metals, its plasma frequencies missed the measured ones by 13% in the median and were mostly too high, most of all in the magnets Fe and FeSn, at 1.7 and 2.6 times the measured."}, "notes": ["BoltzTraP2 interpolated the bands from 2944 irreducible k-points. The sums over the Fermi surface are at 300 K, without spin–orbit coupling. The plasma frequency is Drude's, unscreened. All electrons are taken to have one mean free path λ, which isn't calculated. Correlations that make electrons heavier are left out.", "These are the figures of the magnetic order that is given, and can change much with that order."], "caution": "Some of these results are doubtful; see the notes after them.", "values": {"plasma_frequency_eV": 0.75, "rms_fermi_velocity_1e5_m_per_s": 2.72, "resistivity_times_mean_free_path_1e-16_ohm_m2": 306, "lowest_plasma_frequency_eV": 0.32, "highest_plasma_frequency_eV": 1.17, "resistivity_times_mean_free_path_along_best_axis_1e-16_ohm_m2": 144, "resistivity_times_mean_free_path_along_worst_axis_1e-16_ohm_m2": 860}, "structure": {"cell": {"a": 3.843, "b": 12.333, "c": 12.814}, "sites": [["Y", "4a", 0, 0, 0], ["Y", "4c", 0, 0.4202, 0.25], ["Y", "8f", 0, 0.2613, 0.603], ["C", "8f", 0, 0.3638, 0.0583], ["Sb", "4c", 0, 0.1106, 0.25]], "relaxed_in": "r²SCAN", "starting_structure": "a calculated one from the Alexandria database"}, "ground_state": {"method": "r²SCAN", "program": "dft", "energy_above_hull_meV_per_atom": 7, "magnetic_order": "antiferromagnetic"}, "notes_on_the_results": {"notes": ["The plasma frequency is 1.17 eV along a, 0.46 along b and 0.32 along c, with a root mean square of 0.75. On their own k-mesh, these sums have 0.063 states per eV and atom at the Fermi level.", "The resistivity times λ is 144 × 10⁻¹⁶ Ω m² along a, 581 along b and 860 along c, with a harmonic mean of 306.", "In this method it has few carriers, whose number rests on a slight overlap of the bands, so these figures are only rough.", "The remaining notes are on the crystal's structure and ground state.", "Each spin is spread over several atoms or lies between them. The spin density's absolute value adds up to 0.83 μB per formula unit, and the moments within atomic spheres, without their signs, to 0.17. The state that counts as parallel spins has a net moment of 1.00 μB per formula unit. DFT often gives a metal weak moments that the real one lacks, so this one's may not be real."]}, "run_times": {"this_property": ["r²SCAN single point with band energies (28 atoms, 162 k-points, bands at 32 k-points, spin-polarised): 4.0 min on 4 vCPUs (Intel Xeon).", "r²SCAN single point with band energies, 18 runs (28 atoms, 162 k-points, spin-polarised): from 2.9 min (bands at 320 k-points) to 8.1 min (bands at 78 k-points) on 16 vCPUs (Intel Xeon), summing to 83 min.", "BoltzTraP2, band interpolation and Boltzmann transport, 6 runs (28 atoms, 22 bands): from 5 s (32 irreducible k-points) to 86 s (2,944 irreducible k-points) on 4 vCPUs, summing to 2.3 min.", "Together these used 23 vCPU-hours."]}}